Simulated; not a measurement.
{"formula": "Sc6Al2C", "space_group": "Fm-3m", "property": "orbital make-up of the electronic states", "method": {"name": "r²SCAN, with Löwdin's projections of the states", "program": "our DFT code", "known_error": "In our tests on 61 crystals, our DFT code and VASP agreed within 0.05 eV on a centre and 1 point on a share nine times in ten, but another choice of orbitals often changes a share by 10 to 60% of itself, and typically moves a centre by 0.1 eV, or by 0.3 for an early metal's d and 0.7 for a metal's p."}, "notes": ["Our DFT code projects the states on free atoms' orbitals, made orthogonal by Löwdin's method, and our own script averages over energy, so counts and shares are approximate.", "A shell's centre is the mean energy of the middle 80% of its filled states, over all its element's atoms, and its marks are the means around their 10% and 90% points. Its count includes its share of the bonds, so a formally empty shell has one too.", "Energies are from the Fermi level, and states are counted down to −17 eV. A shell may have gaps between its marks, so its centre is a mean and needn't be a level. Weight in a distant band can pull a mark far out, and the centre too.", "Densities of states are of both spins, and are converged to about 5%, except beside narrow peaks and in dips. Those at the Fermi level are averaged over about 0.1 eV, so beside a steep edge they take in its tail.", "The rest of the states lies in shells that aren't named, such as most elements' outer s, or in no orbital, as between the atoms. Most metals' empty p shells aren't projected on, so their neighbours' counts and shares take in part of that weight.", "The d shell of Sc is wide enough to take in part of the neighbours' states, so its weight in the filled states and at the Fermi level can be too high."], "values": {"filled_shells": {"Sc 3d": {"electrons_per_atom": 1.8, "centre_eV": -1.75, "lower_mark_eV": -4.5, "upper_mark_eV": -0.2}, "Al 3p": {"electrons_per_atom": 2.8, "centre_eV": -1.87, "lower_mark_eV": -3.8, "upper_mark_eV": -1.0}, "C 2p": {"electrons_per_atom": 3.4, "centre_eV": -3.18, "lower_mark_eV": -4.0, "upper_mark_eV": -1.8}}, "states_at_the_fermi_level_per_eV_per_atom": 0.87, "mean_states_per_eV_per_atom_in_ranges_from_the_fermi_level": {"−1.5 to 0 eV": 0.68, "−0.3 to 0 eV": 0.58, "0 to 0.3 eV": 0.96, "0 to 1.5 eV": 1.02}, "shares_at_the_fermi_level_percent": {"Sc 3d": 87, "Al 3p": 4, "C 2p": 1, "the rest": 8}, "states_at_the_fermi_level_per_eV_per_atom_of_its_element": {"Sc 3d": 1.13, "Al 3p": 0.18, "C 2p": 0.072}}, "structure": {"cell": {"a": 8.955}, "sites": [["Sc", "24e", 0.2462, 0, 0], ["Al", "8c", 0.25, 0.25, 0.25], ["C", "4a", 0, 0, 0]], "relaxed_in": "r²SCAN", "starting_structure": "a calculated one from the Alexandria database"}, "ground_state": {"method": "r²SCAN", "program": "our DFT code", "energy_above_hull_meV_per_atom": 18, "magnetic_order": "none"}, "notes_on_the_results": {"notes": ["Within 1.5 eV of the Fermi level the density of states, per eV and atom and averaged over about 0.1 eV, is highest (1.54) at −1.05 eV. It stays above half of that from −1.43 to −0.88 eV. Within 1.5 eV of the Fermi level it is lowest (0.094) at −0.60 eV."]}, "run_times": {"this_property": ["Our DFT code, r²SCAN single point with density of states (9 atoms, 7×7×7 k-mesh, 13×13×13 k-mesh for the density of states): 20 s on 4 vCPUs (AMD EPYC)."]}}